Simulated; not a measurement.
{"formula": "Au5Zn7", "space_group": "C2/m", "property": "plasma frequency and Fermi velocity", "method": {"name": "r²SCAN", "program": "The DFT code and BoltzTraP2 26.3.1", "known_error": "In our tests on 28 metals, its plasma frequencies missed the measured ones by 13% in the median and were mostly too high, most of all in the magnets Fe and FeSn, at 1.7 and 2.6 times the measured."}, "notes": ["BoltzTraP2 interpolated the bands from 2101 irreducible k-points. The sums over the Fermi surface are at 300 K, without spin–orbit coupling. The plasma frequency is Drude's, unscreened. All electrons are taken to have one mean free path λ, which isn't calculated. Correlations that make electrons heavier are left out."], "values": {"plasma_frequency_eV": 6.65, "rms_fermi_velocity_1e5_m_per_s": 10.4, "resistivity_times_mean_free_path_1e-16_ohm_m2": 12.3, "lowest_plasma_frequency_eV": 5.06, "highest_plasma_frequency_eV": 7.9, "resistivity_times_mean_free_path_along_best_axis_1e-16_ohm_m2": 8.93, "resistivity_times_mean_free_path_along_worst_axis_1e-16_ohm_m2": 19.6}, "structure": {"cell": {"a": 7.36, "b": 4.534, "c": 12.213, "beta": 103.14}, "sites": [["Au", "2a", 0, 0, 0], ["Au", "4i", 0.2579, 0, 0.8468], ["Au", "4i", 0.3193, 0, 0.4247], ["Zn", "2c", 0, 0, 0.5], ["Zn", "4i", 0.1144, 0, 0.2247], ["Zn", "4i", 0.3609, 0, 0.6527], ["Zn", "4i", 0.3754, 0, 0.0848]], "relaxed_in": "r²SCAN", "starting_structure": "a calculated one from the Alexandria database"}, "ground_state": {"method": "r²SCAN", "program": "dft", "energy_above_hull_meV_per_atom": 43, "magnetic_order": "none"}, "notes_on_the_results": {"notes": ["The plasma frequency is 7.90 eV along b, 6.67 at 11° from a and 5.06 at 11° from the normal to the ab plane, with a root mean square of 6.65. On their own k-mesh, these sums have 0.26 states per eV and atom at the Fermi level.", "The resistivity times λ is 8.93 × 10⁻¹⁶ Ω m² along b, 12.2 at 14° from a and 19.6 at 14° from the normal to the ab plane, with a harmonic mean of 12.3."]}, "run_times": {"this_property": ["r²SCAN single point with band energies, 9 runs (12 atoms, 243 k-points): from 13 s (bands at 107 k-points) to 35 s (bands at 814 k-points) on 16 vCPUs (AMD EPYC), summing to 4.0 min.", "BoltzTraP2, band interpolation and Boltzmann transport, 4 runs (12 atoms, 8 bands): from 19 s (814 irreducible k-points) to 38 s (2,101 irreducible k-points) on 4 vCPUs (AMD EPYC), summing to 1.7 min.", "Together these used 71 vCPU-minutes."]}}